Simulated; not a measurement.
{"formula": "SrCu2O2", "space_group": "I4_1/amd", "property": "relaxed structure and ground state", "method": {"name": "r²SCAN+rVV10", "program": "dft", "in_general": "The crystal is relaxed with density functional theory in a plane-wave PAW code, using r²SCAN+rVV10, with spin. That is r²SCAN, a meta-GGA functional, with the nonlocal rVV10 term for dispersion forces. DFT starts from a learned potential's guess (PET-MAD or PET-OMat) where that lies near the starting structure, and from the starting structure too where the guess goes far. A few collinear magnetic orders are tried wherever a moment survives, and the relaxation keeps the starting symmetry unless such an order lowers it. All this is at 0 K, for perfectly ordered crystals, without zero-point energy, spin–orbit coupling or a Hubbard U.", "caveats": ["r²SCAN binds monovalent Cu in oxides too weakly against divalent Cu and the metal, by about 0.1 eV for each Cu atom in our test against measurement. So it makes Cu₂O unstable against CuO and Cu, though the real one is stable."]}, "notes": ["r²SCAN binds monovalent Cu in oxides too weakly against divalent Cu and the metal, by about 0.1 eV for each Cu atom in our test against measurement. So it makes Cu₂O unstable against CuO and Cu, though the real one is stable."], "values": {"volume_Å3_per_atom": 14.35, "density_g_per_cm3": 5.71, "formation_energy_eV_per_atom": -1.549, "cohesive_energy_eV_per_atom": 4.73, "band_gap_eV": 2.03, "least_direct_gap_eV": 2.03, "magnetic_order": "none"}, "structure": {"origin_choice": 2, "cell": {"a": 5.411, "c": 9.798}, "sites": [["Sr", "4a", 0, 0.75, 0.125], ["Cu", "8d", 0, 0, 0.5], ["O", "8e", 0, 0.25, 0.1241]], "relaxed_in": "r²SCAN+rVV10", "starting_structure": "a calculated one from the Materials Project", "before_relaxation": {"space_group": "I4_1/amd", "origin_choice": 2, "cell": {"a": 5.451, "c": 9.829}, "sites": [["Sr", "4a", 0, 0.75, 0.125], ["Cu", "8d", 0, 0, 0.5], ["O", "8e", 0, 0.25, 0.1248]]}}, "notes_on_the_results": {"notes": ["Relaxed SrCu₂O₂: space group I4_1/amd, 10 atoms in the primitive cell, 14.35 Å³ per atom, 5.71 g/cm³", "Neighbours: Sr has 6 O (2 at 2.44 and 4 at 2.71 Å) [SrO₆ octahedron, uneven bonds]. Cu has 2 O at 1.83 Å (180° apart) and 2 Cu at 2.71 Å. O has 2 Cu at 1.83 Å (95° apart) and 3 Sr (1 at 2.44 and 2 at 2.71 Å). The shortest Sr–Cu distance is 3.26 Å and Sr–Sr 3.65 Å.", "Formation energy: −1.549 eV per atom, from fcc Sr (space group Fm-3m, ferromagnetic in r²SCAN+rVV10, unlike the real metal; the moments lower it by about 8 meV per atom), fcc Cu (space group Fm-3m) and O₂ molecules.", "Magnetism: no moments survive from a start with parallel spins.", "Band gap (r²SCAN+rVV10): 2.03 eV, direct, at Γ."]}, "run_times": {"this_calculation": ["r²SCAN+rVV10 single point, 2 runs (10 atoms): 6 s (75 k-points, spin-polarised) and 11 s (245 k-points) on 4 vCPUs.", "r²SCAN+rVV10 relaxation (10 atoms, 75 k-points, 6 steps): 8 s on 4 vCPUs (AMD EPYC).", "r²SCAN+rVV10 single point with band energies, 2 runs (10 atoms, 75 k-points): 4 s (bands at 3 k-points) and 15 s (bands at 61 k-points) on 4 vCPUs.", "Together these used 2.9 vCPU-minutes."]}}